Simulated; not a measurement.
{"formula": "BaCa2Si3O9", "space_group": "P-1", "property": "electronic permittivity and Born charges", "method": {"name": "HSE06 perturbation theory, with the ions held, on the structure from r²SCAN", "program": "dft", "known_error": "In our tests of HSE06 on 19 crystals without moments, the electronic permittivity was typically 2% from the measured one, and at worst 35% too low."}, "notes": ["The indices and the reflectance, at normal incidence, hold well below the gap and above the vibrations, and the polarisability is by Clausius and Mossotti's relation. A single permittivity is a mean over directions, and the single index and the reflectance follow from the mean electronic permittivity. The principal indices are listed lowest first, and the birefringence is their spread.", "Tensors have x along a and y in the plane of a and b, and a Born tensor is that of the atom at its site's listed position, with a row for each direction of the field. An element's sites are numbered in the structure's order.", "The structure's stability wasn't tested in HSE06.", "The remaining notes are on the crystal's structure and ground state.", "The gap in r²SCAN is typically 20 to 30% too narrow, by our tests."], "structure": {"cell": {"a": 6.693, "b": 6.759, "c": 9.622, "alpha": 88.28, "beta": 69.79, "gamma": 77.73}, "sites": [["Ba", "2i", 0.1691, 0.4515, 0.1514], ["Ca", "2i", 0.2261, 0.9379, 0.8277], ["Ca", "2i", 0.2749, 0.2208, 0.4891], ["Si", "2i", 0.2306, 0.7351, 0.4809], ["Si", "2i", 0.2917, 0.9413, 0.1951], ["Si", "2i", 0.3766, 0.4036, 0.7764], ["O", "2i", 0.0385, 0.6407, 0.5866], ["O", "2i", 0.138, 0.8618, 0.3548], ["O", "2i", 0.1534, 0.0087, 0.0892], ["O", "2i", 0.2275, 0.601, 0.8755], ["O", "2i", 0.2337, 0.2669, 0.7366], ["O", "2i", 0.337, 0.8729, 0.5557], ["O", "2i", 0.4001, 0.1134, 0.2328], ["O", "2i", 0.4252, 0.5454, 0.3722], ["O", "2i", 0.4826, 0.7298, 0.1242]], "relaxed_in": "r²SCAN", "starting_structure": "a measured one from the Crystallography Open Database"}, "values": {"electronic_permittivity": 2.79, "refractive_index": 1.67, "principal_refractive_indices": [1.66, 1.677, 1.678], "birefringence": 0.019, "reflectance_below_the_gap": 0.063, "electronic_polarisability_Å3_per_formula_unit": 17.8, "electronic_permittivity_tensor": [[2.8, -0.02, -0.01], [-0.02, 2.78, -0.02], [-0.01, -0.02, 2.8]], "born_charges_e": [{"site": "Ba", "mean": 2.7, "tensor": [[2.58, -0.08, -0.21], [-0.11, 2.59, -0.18], [-0.15, -0.19, 2.93]]}, {"site": "Ca1", "mean": 2.44, "tensor": [[2.5, 0.08, -0.06], [0.07, 2.43, -0.09], [-0.02, -0.04, 2.4]]}, {"site": "Ca2", "mean": 2.42, "tensor": [[2.5, -0.04, 0.2], [-0.02, 2.43, 0.09], [0.13, 0.03, 2.33]]}, {"site": "Si1", "mean": 3.01, "tensor": [[2.99, 0.09, -0.17], [0.08, 2.83, -0.05], [-0.11, 0, 3.2]]}, {"site": "Si2", "mean": 3.01, "tensor": [[2.86, -0.24, 0.15], [-0.04, 3.22, -0.14], [0.1, -0.18, 2.94]]}, {"site": "Si3", "mean": 2.92, "tensor": [[3.12, -0.17, -0.11], [-0.28, 2.79, 0.1], [-0.17, 0.19, 2.87]]}, {"site": "O1", "mean": -1.86, "tensor": [[-1.91, -0.13, 0.39], [-0.15, -1.6, 0.33], [0.44, 0.36, -2.08]]}, {"site": "O2", "mean": -1.82, "tensor": [[-1.54, 0.07, 0.03], [0.07, -1.63, 0.55], [0.01, 0.55, -2.28]]}, {"site": "O3", "mean": -1.83, "tensor": [[-2.03, 0.16, -0.33], [0.18, -1.57, 0.1], [-0.37, 0.08, -1.88]]}, {"site": "O4", "mean": -1.86, "tensor": [[-1.63, 0.11, 0.09], [0.11, -2.08, -0.13], [0.03, -0.16, -1.86]]}, {"site": "O5", "mean": -1.83, "tensor": [[-2.0, -0.24, -0.16], [-0.1, -1.87, -0.13], [-0.12, -0.14, -1.63]]}, {"site": "O6", "mean": -1.81, "tensor": [[-1.94, -0.24, -0.21], [-0.24, -1.78, -0.14], [-0.26, -0.18, -1.7]]}, {"site": "O7", "mean": -1.86, "tensor": [[-1.99, -0.07, -0.15], [-0.24, -2.02, -0.1], [-0.09, -0.06, -1.58]]}, {"site": "O8", "mean": -1.8, "tensor": [[-1.68, 0.09, 0.57], [0.08, -1.67, -0.14], [0.59, -0.17, -2.06]]}, {"site": "O9", "mean": -1.83, "tensor": [[-1.82, 0.62, -0.03], [0.58, -2.08, -0.06], [-0.01, -0.09, -1.6]]}]}, "measured": ["Measured: refractive index 1.69 (single crystal, at 486.1 nm, in the basal plane).", "Measured: refractive index 1.684 (walstromite, at 589 nm, middle principal value).", "Measured: refractive index 1.681 (single crystal, at 589 nm, in the basal plane)."], "ground_state": {"method": "r²SCAN", "program": "dft", "energy_above_hull_meV_per_atom": 0, "magnetic_order": "none"}, "run_times": {"this_property": ["HSE06 single point (30 atoms, 12 k-points): 19 s on 16 vCPUs (AMD EPYC).", "HSE06 DFPT permittivity and Born charges with their ground state (30 atoms, 12 k-points): 10 min on 16 vCPUs (AMD EPYC).", "Together these used 2.8 vCPU-hours."]}}